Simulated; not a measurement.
{"step": "Ti(CH3CH(CH3)O)3* → Ti(CH3CH(CH3)O)2* + CH3CH(CH3)O*", "face": "C54-TiSi₂(131)", "about": "Part of a network of reactions for the thermal atomic layer deposition of TiSi2 on itself. The slab was cut from the crystal at rev-vdW-DF2's lattice (a = 4.805, b = 8.267, c = 8.541 Å), and is 7.5 Å thick, with its lowest 50% of atoms held and Si and Ti outermost. In rev-vdW-DF2 its surface energy is 10% above that of the lowest face that was tried, (111), at chemical potentials midway between those of the film's equilibria with its two neighbouring solids. In rev-vdW-DF2's tests of this slab with Cl, CO and an adatom, a finer k-mesh than the energies' moved an energy of adsorption by up to 0.01 eV (0.8%), a wider cell (where the site was the same) by 0.008 eV (0.5%), and more held layers by 0.01 eV (0.7%), where the percentages are of those energies' mean size. By rev-vdW-DF2's static energies this ending would take up more Si even at the film's Si-poor limit, so a lone fragment here binds to a face that would probably be partly covered. The film is taken to be this form of the crystal, though it may grow in another, or be amorphous.", "method": "Plane-wave PAW DFT in our DFT code. rev-vdW-DF2 made the structures and vibrations, from starts that learned potentials proposed, and r²SCAN+rVV10, optB88-vdW and RPBE are single points on those structures. optB88-vdW is close kin to rev-vdW-DF2, so their agreement shows little, and RPBE has no dispersion, so it binds large fragments too weakly. A star marks what is adsorbed. Each fragment is alone in its cell on a clean face, where a film that grows is crowded and rough. Energies are electronic, with no zero-point energy unless they say so. The slab is Ti40Si80, with its lowest 60 atoms held, in a cell of 1.84 nm² by 27.5 Å, with a dipole correction. Its k-mesh is 2×2 shifted for structures and 3×3 for energies, which are extrapolated from a Gaussian smearing of 0.2 eV. Each energy had a search for lower electronic states. rev-vdW-DF2's also tested for a magnet, and the other methods have spin only where it found one. Wavenumbers are with the slab held still, so by the reduced mass the stretch of a bond to one of its atoms is too low, by up to about half where that atom is much the lighter. Reactants and products are each at their lowest found, and apart, from runs that aren't among those timed here. Atoms count as bonded within 1.22 times the sum of their covalent radii plus 0.1 Å, and hollows of different stacking aren't told apart.", "search": "The learned potential PET-MAD began 18 scans and 40 guesses with the bonds half made, and refined the lowest, which it also tried at 24 other places. Another learned potential climbed from 32 copies of the lowest tops. DFT tried 4 of the lowest paths, and a lower one may exist. Moves between sites and conformers are taken to be faster than the step. One calculator jumped between all these structures, which is the likely cause of any warning on its trajectory's energy.", "known_errors": ["Against 15 barriers of small molecules on Ru, Rh, Ir and NiAl, derived from measurements (three are those of functionals that match molecular beams, one of them RPBE), the mean absolute error was 0.41 eV (46% of the mean size) in rev-vdW-DF2, 0.50 (55%) in r²SCAN+rVV10, 0.35 (39%) in optB88-vdW and 0.16 (18%) in RPBE. On average rev-vdW-DF2 put the 7 from the gas 0.56 eV (77%) too low, the 5 splittings on the surface 0.29 eV (31%) too low and the 3 recombinations 0.28 eV (22%) too high. In rev-vdW-DF2, 29 differences between them of over 0.2 eV (0.87 on average) were 58% off, and 86% had the right sign. So rev-vdW-DF2 missed our pass mark (0.2 eV and 25%, with differences under 50% off and 85% right in sign). RPBE met it. Trends between faces are barely tested. No measured case had a halogen, a precursor or a large ligand, or was on Mo or a silicide.", "In all 26 whole reactions that were checked against tabulated enthalpies (of metal halides, carbonyls and RuO₄), all four methods put the way from the gaseous precursor to the film too far uphill, by a mean 1.6 to 1.9 eV a molecule (47% to 57% of the mean size). Their spread doesn't show this error, and how it's shared among the steps is unknown.", "A random 162 steps were searched again on PET-MAD alone, about three times as hard and from another seed. In rev-vdW-DF2 its top was over 0.1 eV lower (about 14% of a typical barrier) in 24, and that much higher in 11. Only 10 of the lower ones were converged saddles that lead to the products, and those were at most 0.5 eV lower.", "As a test of the program alone, VASP made r²SCAN+rVV10 single points on the same structures for 1099 steps of smaller fragments without spin. Its barriers differed from our DFT code's by a mean 0.004 eV (0.6% of their mean size), and by at most 0.03."], "outcome": "The top is a saddle that was converged on DFT's forces, with a negative curvature along its mode. DFT relaxations from its two sides gave the structures before and after it. Those could stop at 0.05 eV/Å, so either may be a shelf and no true minimum.", "top_above_the_reactants_eV": {"rev-vdW-DF2": 1.35, "r²SCAN+rVV10": 1.45, "optB88-vdW": 1.35, "RPBE": 1.44, "range": "0.10 eV, 7% of their mean size (0.10 eV without RPBE)"}, "reaction_energy_eV": {"rev-vdW-DF2": 0.25, "r²SCAN+rVV10": 0.28, "optB88-vdW": 0.28, "RPBE": 0.24, "range": "0.04 eV, 15% of their mean size (0.03 eV without RPBE)", "signs": "agree"}, "rates": {"about": "By transition-state theory, at kT/h over the highest in free energy of the top and the two sides, with no tunnelling, diffusion or count of equivalent paths. Where two fragments meet, a constant is per site, and is to be multiplied by both coverages. The adsorbate's atoms vibrate harmonically on a rigid slab, with imaginary modes and those under 50 cm⁻¹ raised to that, which understates the entropy of what is loosely bound.", "°C": [200, 300, 400], "forward": {"rev-vdW-DF2_zero_point_change_to_the_top_eV": -0.01, "rev-vdW-DF2_prefactor_over_the_top_at_300_°C_per_s": "3.0e+12", "log10_rate_constant_per_s": {"rev-vdW-DF2": [-1.8, 0.7, 2.5], "r²SCAN+rVV10": [-2.8, -0.1, 1.8], "optB88-vdW": [-1.8, 0.7, 2.5], "RPBE": [-2.7, -0.1, 1.8], "range": [1.0, 0.8, 0.7], "range_without_RPBE": [1.0, 0.8, 0.7]}}, "backward": {"rev-vdW-DF2_zero_point_change_to_the_top_eV": 0.01, "rev-vdW-DF2_prefactor_over_the_top_at_300_°C_per_s": "1.9e+12", "log10_rate_constant_per_s": {"rev-vdW-DF2": [0.4, 2.5, 4.0], "r²SCAN+rVV10": [-0.2, 2.0, 3.5], "optB88-vdW": [0.8, 2.8, 4.2], "RPBE": [-0.6, 1.6, 3.2], "range": [1.4, 1.2, 1.0], "range_without_RPBE": [1.0, 0.8, 0.7]}}}, "in_rev-vdW-DF2": {"apart": {"Ti(CH3CH(CH3)O)3*": "Ti to 3 Si and 2 Ti; O to 1 Ti (×2)", "Ti(CH3CH(CH3)O)2*": "Ti to 3 Si and 2 Ti; O to 1 Ti (×2)", "CH3CH(CH3)O*": "O to 1 Ti"}, "along_the_path": {"before": {"eV_against_the_top_on_the_structures_mesh": -1.05, "parting_Ti1–O12_Å": 1.98, "bonded": "Ti to 2 Si and 3 Ti; O to 1 Ti (×2)"}, "top": {"eV_against_the_top_on_the_structures_mesh": 0.0, "parting_Ti1–O12_Å": 2.7, "bonded": "Ti to 3 Si and 2 Ti; O to 1 Ti (×2)"}, "after": {"eV_against_the_top_on_the_structures_mesh": -0.04, "parting_Ti1–O12_Å": 3.32, "bonded": "Ti to 3 Si and 2 Ti; O to 1 Ti (×2)"}}, "at_the_top": {"bonds_to_the_slab_Å": {"Ti1–Si(s)": [2.54, 2.74, 3.05], "Ti1–Ti(s)": [2.96, 2.97], "O12–Ti(s)": [1.81], "O34–Ti(s)": [1.97]}, "own_bonds_Å": {"C2–C6": 1.52, "C6–C8": 1.52, "C6–O12": 1.43, "C13–C17": 1.53, "C17–C19": 1.52, "Ti1–O23": 1.82, "C17–O23": 1.42, "C24–C28": 1.52, "C28–C30": 1.52, "Ti1–O34": 1.99, "C28–O34": 1.46}, "bader_charge_e": -0.14, "bader_charges_e": {"Ti1": 1.61, "C2": 0.02, "C6": 0.51, "C8": 0.02, "O12": -1.12, "C13": 0.03, "C17": 0.53, "C19": 0.02, "O23": -1.09, "C24": 0.02, "C28": 0.46, "C30": 0.01, "O34": -1.15}, "work_function_eV": {"clean": 4.37, "with_it": 3.76}, "d_band_centre_of_the_bonded_atoms_when_clean_eV": 0.95, "largest_move_of_a_slab_atom_Å": 0.2, "wavenumbers_cm-1": "60i 29 40 44 47 54 71 78 85 98 108 115 132 143 155 203 211 224 230 233 257 258 264 274 311 340 345 397 410 423 431 460 464 507 541 576 810 834 840 897 898 899 906 911 913 916 958 973 1083 1095 1106 1114 1117 1126 1141 1150 1152 1297 1300 1305 1311 1318 1331 1339 1344 1349 1357 1362 1364 1419 1422 1422 1425 1427 1427 1433 1437 1438 1443 1445 1450 2864 2922 2926 2929 2930 2932 2939 2952 2963 2994 2996 3001 3003 3004 3005 3007 3007 3010 3012 3015 3017", "structure_Å": "Ti1 0.00 0.00 1.68; C2 1.40 4.47 3.24; H3 1.10 5.20 2.46; H4 2.46 4.22 3.09; H5 1.28 4.95 4.23; C6 0.52 3.23 3.15; H7 0.80 2.53 3.95; C8 -0.96 3.54 3.27; H9 -1.17 4.01 4.25; H10 -1.28 4.24 2.48; H11 -1.57 2.63 3.19; O12 0.79 2.57 1.91; C13 1.50 0.31 5.59; H14 0.98 -0.62 5.87; H15 2.37 0.43 6.26; H16 0.82 1.15 5.76; C17 1.95 0.24 4.14; H18 2.49 1.17 3.88; C19 2.88 -0.94 3.87; H20 2.40 -1.89 4.14; H21 3.17 -0.98 2.81; H22 3.80 -0.83 4.47; O23 0.80 0.18 3.30; C24 -1.91 -2.35 3.58; H25 -2.58 -2.81 2.84; H26 -2.13 -2.78 4.57; H27 -2.12 -1.27 3.62; C28 -0.46 -2.60 3.22; H29 0.20 -2.10 3.95; C30 -0.10 -4.08 3.15; H31 -0.76 -4.60 2.43; H32 -0.24 -4.53 4.14; H33 0.94 -4.22 2.84; O34 -0.17 -1.96 1.94; Si(s) 1.12 -0.19 -0.60; Si(s) -1.78 -1.00 -0.59; Si(s) -1.77 1.40 0.14; Ti(s) 0.19 -2.48 0.08; Ti(s) 0.96 2.33 0.12"}}, "notes": ["Whatever has over nine atoms other than H is in a wider cell than the rest. Each energy is taken against its own cell's clean slab."], "run_times": ["a search for a fragment's poses with the learned potential PET-MAD (154 atoms): 1,650 s on 16 vCPUs (AMD EPYC).", "a search for a step's saddles with the learned potential PET-MAD (154 atoms): 3,048 s on 16 vCPUs (AMD EPYC).", "rev-vdW-DF2 search for a saddle and its ends in our DFT code, with the learned potential PET-MAD choosing the steps, 2 runs (154 atoms): 2,028 to 2,895 s each on 16 vCPUs (AMD EPYC, Intel Xeon).", "rev-vdW-DF2 relaxation of a slab in our DFT code (120 atoms): 102 s on 16 vCPUs (AMD EPYC).", "rev-vdW-DF2 single point on a slab in our DFT code, with a search for lower electronic states, 3 runs (120 to 154 atoms): 76 to 636 s each on 16 vCPUs (AMD EPYC, Intel Xeon).", "r²SCAN+rVV10 single point on a slab in our DFT code, with a search for lower electronic states, 2 runs (120 to 154 atoms): 217 to 361 s each on 16 vCPUs (AMD EPYC).", "optB88-vdW single point on a slab in our DFT code, with a search for lower electronic states, 2 runs (120 to 154 atoms): 125 to 250 s each on 16 vCPUs (AMD EPYC, Intel Xeon).", "RPBE single point on a slab in our DFT code, with a search for lower electronic states, 2 runs (120 to 154 atoms): 93 to 221 s each on 16 vCPUs (AMD EPYC, Intel Xeon).", "searches for saddles and their ends with a learned potential, and not DFT (154 atoms): 24 s on one shared H100.", "rev-vdW-DF2 force constants of an adsorbate by finite differences in our DFT code, 6 runs (154 atoms): 1,071 to 3,754 s each on 16 vCPUs (AMD EPYC, Intel Xeon)."]}